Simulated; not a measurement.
{"title": "Electromigration: the electrons' wind on Al as it jumps into a vacancy of Ru2Al3", "method": "Plane-wave PAW DFT, at 570 eV with a Fermi–Dirac smearing of 0.1 eV and no spin–orbit coupling, in a cell of 125 sites at the cold lattice. r²SCAN relaxed this named jump's ends, from shaken starts, and its path, by a nudged elastic band of five images that also tried three routes to the side, and searched its start and top for lower electronic states. Other routes through the crystal weren't searched here. On a spline through that band, and with no further relaxation, 9 images (half of them by symmetry) gave self-consistent Hamiltonians on 4×4×4 k-points, which the program projected on s, p and d orbitals on 2×2×2. The highest energy is that of a parabola through the top three. The wind is from our own script, and not from that program. It sets each Hamiltonian into the infinite crystal, solves for the scattered waves at the Fermi level (broadened by 0.06 eV) to all orders, fills them as a current would with one relaxation time for all, and sums their work on the atom and its yielding neighbours. Between images it interpolates the Hamiltonians by a cubic, and takes more points of that wherever the force peaks. PBEsol, RPBE and LAK take the same path, scaled to each one's own volume of the crystal, and start from the same spin state. This is a jump in the bulk, whereas atoms in a thin line mostly move along its boundaries and faces. LAK's energies aren't given.", "our tests": "From cells of 64 sites to ones of 108 or 125, r²SCAN's K changed by 1 to 11% for the own atoms of Al, Cu and Mo, by 9 µΩ·cm (over half of a value near zero) for Rh's, and by 40% for Ni in NiAl. From about 100 sites to twice as many, it changed by 7% for that jump and by 4% for one of Al in CuAl2. Twice as many images changed it by 2% or less for Mn in Cu and Nb in Al3Nb, by 3 and 12 µΩ·cm (17% and nearly all, of values near zero) for Ir in IrAl and Rh in RhSi, and by 6 to 48% for Co in Cu, Rh, Ir, W and Co2Si, whose electronic state seems to switch on the way. A band of 11 images changed it by at most 5% in five crooked jumps, and twice the broadening raised Mo's by 11%. On unrelaxed jumps in PBEsol, a rough second route through the program's own linear response gave the force at the top within about 15% in Cu and Al and 35% in Mo. The single relaxation time is untested, and matters most where electrons and holes nearly cancel.", "lab check": "This method missed its lab check. Against 14 firmly measured effective charges times resistivities, nearly all in noble or simple metals, the main method had the wrong sign in 1 (sodium, whose cold cell distorted), and erred by a factor of 1.7 on average, with a wrong sign counted as tenfold. Against 14 less certain ones it had the wrong sign in 4, and the factor was 3.3. In transition metals its sign was wrong in 3 of 4. Most measurements include the direct force, and laboratories differ severalfold. We found none for Ru, Mo, Rh, Ir, W or a compound.", "host": {"formula": "Ru2Al3", "structure": "Os2Al3 type", "space group": "I4/mmm (139)", "a, b and c in r²SCAN, Å": [3.077, 3.077, 14.289]}, "jump": {"sites": "from the Al site 4e to another", "length, Å": 2.7, "in units of a, b and c": [-0.5, -0.5, -0.11], "its path, in r²SCAN": "With its copies this jump leads only within layers. By itself it then carries matter only that way, so K along the jump needn't be that of the drift."}, "result": {"about": "K is the current's work over the whole jump, divided by the jump's length, the charge e and the current density. It's negative where the atom is pushed along the electrons' flow, towards the anode, and K over the metal's resistivity is the wind's part of this jump's effective charge Z*. The field's direct force isn't in it. An element's measured Z* combines all the jumps that carry it through the crystal, and a solute's also has the flow of vacancies around it.", "the wind's coefficient K, in µΩ·cm, for a current along the jump": {"r²SCAN": -124, "PBEsol": -111, "RPBE": -115, "LAK": -143}, "K with the Fermi level 0.05 eV lower and higher, in r²SCAN": [-131, -118], "direction": "As calculated, with the current along the jump, the wind pushes it along the electrons' flow in each method, and their range is 26% of their mean. K's real sign may be the opposite, since this method often had the wrong sign against the few, uncertain measurements in transition metals.", "K for other currents, over the jump's length in their direction, in r²SCAN": {"along c": -190, "across c": -89}, "the size of its mean force at 10 MA/cm², in r²SCAN, eV/µm": 0.12, "the highest energy over the start, with no current, eV": {"r²SCAN": 0.91, "PBEsol": 0.82, "RPBE": 0.78}, "rates": {"about": "The common logarithm of (kT/h) exp(−E/kT), per second, for this jump once the vacancy is there, with the highest energy as E. The prefactor is assumed, so it may be a power of ten or two off. In our tests, larger cells changed such barriers by up to 7%, or by up to about 2.5 powers of ten at 105 °C.", "105 °C": {"r²SCAN": 0.8, "PBEsol": 2.0, "RPBE": 2.5}, "400 °C": {"r²SCAN": 6.3, "PBEsol": 7.0, "RPBE": 7.3}}}, "along the path, in r²SCAN": {"the atom's progress along the jump at each image, Å": [0.14, 0.42, 0.72, 1.04, 1.35, 1.66, 1.98, 2.28, 2.56], "energy at each image, eV": [0.0, 0.15, 0.47, 0.78, 0.9, 0.78, 0.47, 0.15, 0.0], "K in each stretch between images, µΩ·cm": [-95, -147, -156, -154, -154, -156, -147, -95], "its nearest atoms in r²SCAN, Å": {"at the start": ["2 Ru at 2.52", "1 Ru at 2.54", "1 Ru at 2.63", "2 Al at 2.68", "1 Al at 2.74", "1 Ru at 2.81", "1 Al at 2.85", "2 Al at 2.89"], "at the top": ["2 Ru at 2.45", "4 Al at 2.59"]}, "the whole defect's resistivity, µΩ·cm per at.%": {"by our script, with Ziman's formula, along the jump": {"at the start": 35.7, "at the middle image": 32.8}, "at the start, as a mean over directions": {"by that formula": 34.3, "by the program's own solver, in r²SCAN": 32.8}}}, "series": ["The electrons' wind on the host atoms in conductors for wiring"], "structures, in r²SCAN": {"crystal": {"primitive vectors, Å": [[0.0, -3.0769, 0.0], [-3.0769, 0.0, 0.0], [1.5385, -1.5385, -7.1445]], "atoms, Å": ["Al 0 0 0", "Al 0 -3.0769 -2.7707", "Al -1.5385 -1.5385 -4.3738", "Ru 0 -3.0769 -5.6326", "Ru -1.5385 -1.5385 -1.5119"], "supercell, in primitive vectors": [[2, -2, 1], [-2, -3, -1], [3, 2, -1]]}, "the jump's two sites, Å": [[0.0, -3.0769, -2.7707], [-1.5385, -4.6154, -4.3738]], "the atom and its nearest at the start, from its first site": ["Al -0.096 -0.095 -0.057", "Ru -1.539 1.51 1.245", "Ru 1.51 -1.54 1.245", "Ru -1.539 -1.539 1.449", "Ru 1.52 1.52 1.238", "Al -1.54 1.528 -1.627", "Al 1.527 -1.54 -1.627", "Al 1.503 1.504 -1.598", "Ru -0.026 -0.025 -2.87", "Al 0.026 0.026 2.785", "Al -2.984 -0.096 -0.057", "Al -0.096 -2.984 -0.056", "Al 3.067 -0.007 -0.005", "Al -0.007 3.068 -0.005", "Ru -3.054 -0.026 -2.87", "Ru -0.028 -3.054 -2.87", "Al -2.983 -2.984 -0.056", "Al -3.105 0.026 2.784", "Al 0.026 -3.105 2.785"], "the atom and its nearest at the top, from its first site": ["Al -0.769 -0.769 -0.801", "Ru 0.006 0.007 -2.989", "Ru -1.545 -1.546 1.386", "Al -3.118 -0.03 -0.001", "Al -1.508 1.581 -1.602", "Al 1.58 -1.508 -1.602", "Al -0.031 -3.119 -0.001", "Ru -3.016 -0.037 -2.792", "Ru 1.477 -1.501 1.189", "Ru -1.501 1.478 1.189", "Ru -0.037 -3.016 -2.792", "Al -2.98 -2.98 -0.062", "Al 1.441 1.442 -1.542", "Al 0.013 0.013 2.74", "Al -1.552 -1.552 -4.343", "Ru -3.07 -3.07 -2.869", "Ru 1.532 1.532 1.266", "Al -4.618 -1.556 -1.616", "Al 3.08 0.018 0.013", "Al -1.556 -4.619 -1.617", "Al 0.018 3.08 0.013"]}, "run_times": ["r²SCAN relaxation of the perfect crystal (5 atoms): 13 s on 8 vCPUs (AMD EPYC).", "r²SCAN relaxations and nudged elastic band in the DFT code (124 atoms): 3,269 s on 16 vCPUs (AMD EPYC).", "r²SCAN single points along a jump, with their models in local orbitals, in the DFT code (124 atoms): 2,861 s on 32 vCPUs (AMD EPYC 9755).", "PBEsol stresses of the perfect crystal, for its volume, in the DFT code (5 atoms): 23 s on 8 vCPUs (AMD EPYC).", "PBEsol single points along a jump, with their models in local orbitals, in the DFT code (124 atoms): 1,937 s on 32 vCPUs (AMD EPYC 9755).", "RPBE stresses of the perfect crystal, for its volume, in the DFT code (5 atoms): 24 s on 8 vCPUs (AMD EPYC).", "RPBE single points along a jump, with their models in local orbitals, in the DFT code (124 atoms): 2,084 s on 32 vCPUs (AMD EPYC 9755).", "LAK stresses of the perfect crystal, for its volume, in the DFT code (5 atoms): 39 s on 8 vCPUs (AMD EPYC).", "LAK single points along a jump, with their models in local orbitals, in the DFT code (124 atoms): 2,321 s on 32 vCPUs (AMD EPYC 9755).", "r²SCAN residual resistivity in the DFT code (124 atoms): 252 s on 16 vCPUs (AMD EPYC)."]}